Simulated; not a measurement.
{"formula": "KNbOI4", "space_group": "C2", "property": "band gap", "method": {"name": "HSE06, without phonons or spin–orbit coupling, but for the values that name the coupling", "program": "dft", "known_error": "We have no test on such crystals, and in our tests on other compounds of early transition metals HSE06 was usually wider than the measured gap, mostly an edge of absorption, by 0.4 to 1.0 eV."}, "notes": ["HSE06's band edges were sought on its k-mesh, at points where the ground state's bands lie at or near their edges, and where its own levels pointed to a narrower gap. So a place that symmetry doesn't fix is usually taken from those bands, and is only rough.", "The change that spin–orbit coupling makes to the gap is from HSE06 made self-consistent with it.", "Coordinates of k are in the reciprocal axes of the conventional cell."], "structure": {"cell": {"a": 14.484, "b": 4.079, "c": 8.121, "beta": 106.6}, "sites": [["K", "2a", 0, 0, 0], ["Nb", "2b", 0, 0.5727, 0.5], ["O", "2b", 0, 0.004, 0.5], ["I", "4c", 0.1411, 0.4973, 0.332], ["I", "4c", 0.1442, 0.4984, 0.8108]], "relaxed_in": "r²SCAN+rVV10", "starting_structure": "a calculated one, made by putting other elements into a structure from the Materials Project or the Crystallography Open Database and relaxing it with the learned potential PET-OMat"}, "values": {"band_gap_eV": 1.48, "gap_type": "indirect", "valence_top_at": "near k = (0.62, 0, −0.18)", "conduction_bottom_at": "Γ", "least_direct_gap_eV": 1.51, "least_direct_gap_at": "Γ", "band_gap_with_spin_orbit_eV": 1.4, "gap_type_with_spin_orbit": "indirect, but nearly direct", "least_direct_gap_with_spin_orbit_eV": 1.41}, "ground_state": {"method": "r²SCAN+rVV10", "program": "dft", "energy_above_hull_meV_per_atom": 11, "band_gap_eV": 0.91, "band_gap_with_spin_orbit_eV": 0.85, "magnetic_order": "none"}, "notes_on_the_results": {"notes": ["At their nearest, the two edges' k-points lie 0.28 Å⁻¹ apart."]}, "run_times": {"this_property": ["HSE06 single point with band energies, 2 runs (7 atoms): 12 s (16 k-points, bands at 2 k-points) and 27 s (80 k-points, bands at 6 k-points) on 16 vCPUs.", "HSE06+SOC single point with band energies (7 atoms, 16 k-points, bands at 2 k-points): 67 s on 16 vCPUs (Intel Xeon).", "Together these used 28 vCPU-minutes."]}}